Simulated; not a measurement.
{"formula": "FeZrTe", "space_group": "F-43m", "property": "Seebeck coefficient against doping and temperature", "of": {"carriers": "holes"}, "method": {"name": "Boltzmann equation at a constant relaxation time, on r²SCAN's bands with spin–orbit coupling", "program": "The DFT code and BoltzTraP2 26.3.1", "known_error": "In our only tests with gaps over 1 eV in r²SCAN, on three oxides and TiCoSb, whose gaps reach 2.2 eV, it fell short of all 14 measured coefficients, typically by a third."}, "notes": ["BoltzTraP2 interpolated the bands from 172 k-points that symmetry leaves distinct, and misses further points near the edges by about 1 meV.", "Each mass is that of one parabolic band with as many holes and the same conductivity or Seebeck coefficient. Those are of the holes alone, and count the undoped crystal's own among them.", "While one sign of carrier conducts, the coefficient depends on how the relaxation time changes with energy, and not on its length. The second set of values has scattering in proportion to the density of states, which in doped crystals missed measurements by more, nearly always falling short, and sometimes had the wrong sign.", "Doping only moves the Fermi level in the static crystal's bands, which is crude at 10²¹ per cm³. Phonon drag and polarons are left out, and whether the crystal can be so doped or so heated isn't calculated.", "The remaining notes are on the crystal's structure and ground state.", "The gap in r²SCAN is typically 20 to 30% too narrow, by our tests.", "r²SCAN puts the magnetic metals Cr, Fe and Co too low in energy beside many of their compounds, so this crystal's energy above the hull may be too high."], "caution": "Some of these results are doubtful; see the notes after them.", "values": {"net_doping_per_cm3": [1e+18, 1e+19, 1e+20, 1e+21], "seebeck_coefficient_microvolt_per_K": {"300 K": [676, 478, 283, 113], "600 K": [768, 570, 373, 186], "900 K": [729, 622, 426, 233]}, "seebeck_coefficient_with_scattering_by_density_of_states_microvolt_per_K": {"300 K": [615, 418, 228, 76], "600 K": [711, 513, 316, 135], "900 K": [711, 563, 366, 175]}, "conductivity_over_relaxation_time_1e18_per_ohm_m_s": {"300 K": [0.026, 0.26, 2.6, 25], "600 K": [0.025, 0.25, 2.5, 24], "900 K": [0.025, 0.23, 2.2, 22]}, "undoped_seebeck_coefficient_microvolt_per_K": {"900 K": 163}, "undoped_seebeck_coefficient_with_scattering_by_density_of_states_microvolt_per_K": {"900 K": 396}, "undoped_conductivity_over_relaxation_time_1e18_per_ohm_m_s": {"900 K": 0.011}, "undoped_carriers_of_each_sign_per_cm3": {"900 K": 2.9e+17}, "fermi_level_below_the_valence_band_top_eV": {"300 K": [-0.13, -0.07, -0.01, 0.08], "600 K": [-0.33, -0.21, -0.09, 0.05], "900 K": [-0.54, -0.37, -0.19, 0.01]}, "conductivity_mass_in_electron_masses": {"300 K": [1.1, 1.1, 1.1, 1.1], "600 K": [1.1, 1.1, 1.1, 1.2], "900 K": [1.3, 1.3, 1.3, 1.3]}, "seebeck_mass_in_electron_masses": {"300 K": [4.1, 4.1, 4.1, 4.2], "600 K": [4.2, 4.2, 4.2, 4.2], "900 K": [4.2, 4.2, 4.2, 4.2]}, "highest_power_factor_over_relaxation_time_1e10_W_per_m_K2_s": {"300 K": 33, "600 K": 83, "900 K": 120}, "doping_at_that_power_factor_per_cm3": {"300 K": 7e+20, "600 K": 1e+21, "900 K": 1e+21}, "seebeck_coefficient_at_that_power_factor_microvolt_per_K": {"300 K": 132, "600 K": 186, "900 K": 233}, "gap_of_these_bands_eV": 1.35}, "structure": {"cell": {"a": 6.056}, "sites": [["Fe", "4a", 0, 0, 0], ["Zr", "4c", 0.25, 0.25, 0.25], ["Te", "4d", 0.75, 0.75, 0.75]], "relaxed_in": "r²SCAN", "starting_structure": "a calculated one from the Alexandria database"}, "ground_state": {"method": "r²SCAN", "program": "dft", "energy_above_hull_meV_per_atom": 250, "magnetic_order": "none"}, "notes_on_the_results": {"notes": ["The undoped crystal's own electrons and holes change the coefficient by 10 μV/K or more up to 10¹⁸ per cm³ at 900 K, and the second set's often at heavier doping and lower temperature too. Those values hang on the gap, and on giving electrons and holes the same relaxation time. r²SCAN usually makes a gap too narrow. HSE06 gives these bands a gap of 1.77 eV.", "The bands have a gap of 1.35 eV, against a gap of 1.35 eV without spin–orbit coupling.", "Within 0.3 eV of their top, the valence bands have maxima at L (4 valleys, shared by 2 bands). Valleys with a barrier of under 15 meV between them count as one.", "The undoped values hang on the gap, and the coefficient above all on the assumption that electrons and holes have the same relaxation time. At 300 and 600 K the gap is too wide for the sums to give them.", "The highest power factor is sought among the dopings of 10¹⁷ to 10²¹ per cm³ that give the coefficient the carriers' own sign, and leave the Fermi level within 0.5 eV of the gap. At 600 and 900 K it is still rising at one of those limits."]}, "run_times": {"this_property": ["r²SCAN+SOC single point with band energies, 3 runs (3 atoms, 6×6×6 k-mesh): from 16 s (bands at 35 k-points) to 37 s (bands at 132 k-points) on 4 vCPUs (Intel Xeon), summing to 72 s.", "BoltzTraP2, band interpolation and Boltzmann transport (3 atoms, 16 bands, 172 irreducible k-points): 27 s on 4 vCPUs (AMD EPYC).", "BoltzTraP2, band interpolation and search for valleys (3 atoms, 16 bands, 172 irreducible k-points): 8 s on 4 vCPUs (AMD EPYC).", "Together these used 7.1 vCPU-minutes."]}}